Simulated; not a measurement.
{"formula": "Na3SbO3", "space_group": "I-43m", "property": "point defect", "of": {"defect": "interstitial H"}, "method": {"name": "DD-RSH-CAM supercell at one k-point, with the atoms held where r²SCAN left them after a search in PBEsol, and corrected for its size", "program": "VASP 6.6.1, with our DFT code for the band gap and the permittivities, and pydefect 0.10.1 for the correction"}, "notes": ["Charges from +1 to −1 were calculated, in a supercell of 56 atoms whose images lie 9.5 Å apart. There, at one mean-value k-point, away from Γ, VASP relaxed eleven defect structures with PBEsol, and then, with r²SCAN, the best at each charge that the defect held. A relaxation stops, often at its first step in the second functional, once it is predicted to gain under 4 meV more in the first or 8 meV in the second, and that gain is counted. One that runs out of steps may have up to 50 meV left. The size correction (after Kumagai and Oba) uses a static permittivity of 6.5.", "Only its likeliest places were calculated, so a lower one may have been missed. Only the nearest neighbours are listed, so longer bonds may be left out.", "In our tests on nine oxides of Zn, Cd or main-group metals, DD-RSH-CAM's gap was always wider than the measured one, by 0.7 eV on average. So this gap may be too wide, and levels may lie nearer one edge or both than is given.", "The remaining notes are on the crystal's structure and ground state.", "The gap in r²SCAN is typically 20 to 30% too narrow, by our tests."], "caution": "Some of these results are doubtful; see the notes after them.", "structure": {"cell": {"a": 9.465}, "sites": [["Na", "24g", 0.1216, 0.1216, 0.3972], ["Sb", "8c", 0.3547, 0.3547, 0.3547], ["O", "24g", 0.1304, 0.1304, 0.6486]], "relaxed_in": "r²SCAN", "starting_structure": "a calculated one from the Materials Project"}, "values": {"host_band_gap_eV": 5.48, "stable_charges": [1, 0, -1], "transition_levels": [{"charges": "+1/0", "above_valence_band_eV": 3.16, "below_conduction_band_eV": 2.32}, {"charges": "0/-1", "above_valence_band_eV": 3.76, "below_conduction_band_eV": 1.72}]}, "ground_state": {"method": "r²SCAN", "program": "our DFT code", "energy_above_hull_meV_per_atom": 0, "magnetic_order": "none"}, "notes_on_the_results": {"notes": ["VASP then ran DD-RSH-CAM on three of the defect's structures and on the perfect cell, with the atoms held. Those are the states that were stable in r²SCAN or might become so, and the hybrid hasn't tested any other charge. The valence-band top is the perfect cell's highest level, moved by r²SCAN's step from its k-point to the true top, and the gap of 5.5 eV is DD-RSH-CAM's by our DFT code. These values leave out spin–orbit coupling, which narrows the ground state's gap by 0.05 eV. DD-RSH-CAM's share of exact exchange falls from 100% at short range to 31% at long range, which is the inverse of the crystal's electronic permittivity, and is half way between at 0.4 Å.", "As the Fermi level rises through the gap, the defect's charge goes from +1 to 0, then −1. (+1/0) lies 3.16 eV above the valence-band top and 2.32 eV below the conduction-band bottom. (0/−1) lies 3.76 eV above the valence-band top and 1.72 eV below the conduction-band bottom.", "Counting from the valence-band top, the study from r²SCAN's energies, in HSE06's gap of 4.1 eV, has (+1/0) at 2.20 eV; (0/−1) at 2.30 eV. That puts (+1/0) 1.88 eV and (0/−1) 1.79 eV below HSE06's conduction-band bottom.", "At a charge of +1, it has 1 O at 1.03 Å. At a charge of 0, with one unpaired electron and 55% of the atoms' spin on one Sb, it has 1 O at 0.98 Å, and one Sb atom has moved 0.7 Å away from it. At a charge of −1, it has 3 Na at 2.28 Å and 3 Sb at 2.68 Å.", "At a charge of 0, DD-RSH-CAM leaves a force of 1.5 eV/Å, net of any in the perfect cell, on an atom, so that state might gain up to some tenths of an eV by relaxing."], "on_the_method": {"known_error": "This sort of defect wasn't checked systematically, but donors' levels deeper than 0.1 eV were 0.4 eV from measured ones on average, and anion vacancies' 0.2 eV."}}, "run_times": {"this_property": ["Our DFT code, r²SCAN DFPT permittivity and Born charges with their ground state (28 atoms, 3×3×3 k-mesh, further k-points of its own for the field's response): 16 s on 16 vCPUs (AMD EPYC).", "Our DFT code, RPA@r²SCAN dielectric matrix at one q-point with its ground state (28 atoms, 1 k-point, 1,769 empty bands, 150 eV screening cutoff): 62 s on 16 vCPUs (Intel Xeon).", "Our DFT code, DD-RSH-CAM single point (28 atoms, 3×3×3 k-mesh): 59 s on 16 vCPUs (Intel Xeon).", "Our DFT code, DD-RSH-CAM's screened stand-in single point with band energies (28 atoms, 3×3×3 k-mesh, bands at 2 k-points): 60 s on 16 vCPUs (AMD EPYC).", "Our DFT code, HSE06 single point with band energies (28 atoms, 3×3×3 k-mesh, bands at 2 k-points): 69 s on 16 vCPUs (AMD EPYC).", "Our DFT code, r²SCAN single point with band energies (28 atoms, 4×4×4 k-mesh, bands at 4 k-points): 17 s on 4 vCPUs (AMD EPYC).", "Our DFT code, r²SCAN DFPT Γ-point phonons, permittivity and Born charges with their ground state (28 atoms, 3×3×3 k-mesh, further k-points of its own for the field's response): 50 s on 16 vCPUs (AMD EPYC).", "pydefect, finite-size charge corrections, 13 runs: 2 to 3 s each on 4 vCPUs (AMD EPYC), summing to 33 s.", "Its runs, timed or not, include those on the perfect crystal, and the semilocal search for the defect's structures."]}}